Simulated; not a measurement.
{"series": "Ions by the loss of X from Ge(vinyl)X, in the gas", "what_changes": "the ligand X", "about": "These values are gathered from the members' own records, and the series may have further members that aren't given here. A pair of members is compared in the methods that have both. The methods disagree on it if two put it in opposite orders, each by more than any stated margin, and it's otherwise too close to tell if one is within that margin. Signs are counted likewise. A percentage is null where the mean size is within the margin. Agreement between methods doesn't show that they're right.", "quantities": [{"quantity": "the threshold at 0 K of dissociative attachment, with the electron on what is lost, in eV", "methods_and_checks": ["A threshold is the least energy that an electron has to bring for the parts at rest, with no barrier or resonance calculated, and a negative one means that the step gives out energy. Single points in PySCF, in a triple-zeta basis with diffuse functions (quadruple zeta for CCSD(T)), on ωB97X-D3(BJ) structures, with a shared spin–orbit shift and, unless the value is vertical, zero-point energy. A member may never have been made. Each ion has the lowest form that any start reached. Other isomers weren't searched for, and may lie lower. Thresholds of attachment aren't checked against measurements."], "members": [{"member": "e⁻ + GeH(vinyl) → Ge(vinyl) + H⁻ (X = H)", "ωB97M-V": 2.17, "PBE0-D3(BJ)": 2.24, "r²SCAN-D4": 2.17, "B2GP-PLYP-D3(BJ)": 2.37, "CCSD(T)": 2.24}, {"member": "e⁻ + GeMe(vinyl) → Ge(vinyl) + CH3⁻ (X = Me)", "ωB97M-V": 2.73, "PBE0-D3(BJ)": 2.78, "r²SCAN-D4": 2.68, "B2GP-PLYP-D3(BJ)": 2.78, "CCSD(T)": 2.73}, {"member": "e⁻ + Ge(vinyl)2 → Ge(vinyl) + C2H3⁻ (X = vinyl, vinyl)", "ωB97M-V": 2.52, "PBE0-D3(BJ)": 2.63, "r²SCAN-D4": 2.55, "B2GP-PLYP-D3(BJ)": 2.67, "CCSD(T)": 2.58}], "agreement": {"margin": 0.05, "all methods": {"on_each_member's_sign": {"agree": 3, "disagree": 0}, "on_each_pair's_order": {"agree": 3, "disagree": 0}}, "PBE0-D3(BJ) against ωB97M-V": {"on_each_member's_sign": {"agree": 3, "disagree": 0}, "on_each_pair's_order": {"agree": 3, "disagree": 0}, "mean_difference": 0.0767, "mean_absolute_difference_as_percent_of_the_mean_size": 3.1, "mean_absolute_difference_in_changes_between_members_as_percent_of_their_mean_size": 10.7}, "r²SCAN-D4 against ωB97M-V": {"on_each_member's_sign": {"agree": 3, "disagree": 0}, "on_each_pair's_order": {"agree": 3, "disagree": 0}, "mean_difference": -0.00667, "mean_absolute_difference_as_percent_of_the_mean_size": 1.1, "mean_absolute_difference_in_changes_between_members_as_percent_of_their_mean_size": 14.3}, "B2GP-PLYP-D3(BJ) against ωB97M-V": {"on_each_member's_sign": {"agree": 3, "disagree": 0}, "on_each_pair's_order": {"agree": 3, "disagree": 0}, "mean_difference": 0.133, "mean_absolute_difference_as_percent_of_the_mean_size": 5.4, "mean_absolute_difference_in_changes_between_members_as_percent_of_their_mean_size": 26.8}, "CCSD(T) against ωB97M-V": {"on_each_member's_sign": {"agree": 3, "disagree": 0}, "on_each_pair's_order": {"agree": 3, "disagree": 0}, "mean_difference": 0.0433, "mean_absolute_difference_as_percent_of_the_mean_size": 1.8, "mean_absolute_difference_in_changes_between_members_as_percent_of_their_mean_size": 12.5}}}, {"quantity": "the threshold at 0 K of dissociative ionisation, in eV", "methods_and_checks": ["A threshold is the least energy that an electron has to bring for the parts at rest, with no barrier or resonance calculated, and a negative one means that the step gives out energy. Single points in PySCF, in a triple-zeta basis with diffuse functions (quadruple zeta for CCSD(T)), on ωB97X-D3(BJ) structures, with a shared spin–orbit shift and, unless the value is vertical, zero-point energy. A member may never have been made. Each ion has the lowest form that any start reached. Other isomers weren't searched for, and may lie lower. The check that follows covers only the members that are marked as within it. On 16 measured thresholds of dissociative ionisation (of halomethanes, three hydrides and three carbonyls), ωB97M-V is off by a mean of 0.25 eV (2.1%), which passes the limit of 3% that was set beforehand, as do its trends."], "members": [{"member": "e⁻ + GeH(vinyl) → Ge(vinyl)⁺ + H + 2 e⁻ (X = H)", "ωB97M-V": 9.68, "PBE0-D3(BJ)": 9.68, "r²SCAN-D4": 9.8, "B2GP-PLYP-D3(BJ)": 9.67, "CCSD(T)": 9.82}, {"member": "e⁻ + GeMe(vinyl) → Ge(vinyl)⁺ + CH3 + 2 e⁻ (X = Me)", "ωB97M-V": 9.52, "PBE0-D3(BJ)": 9.57, "r²SCAN-D4": 9.5, "B2GP-PLYP-D3(BJ)": 9.53, "CCSD(T)": 9.64}, {"member": "e⁻ + Ge(vinyl)2 → Ge(vinyl)⁺ + C2H3 + 2 e⁻ (X = vinyl, vinyl)", "ωB97M-V": 9.96, "PBE0-D3(BJ)": 10.01, "r²SCAN-D4": 9.96, "B2GP-PLYP-D3(BJ)": 10.07, "CCSD(T)": 10.11}], "agreement": {"margin": 0.05, "all methods": {"on_each_member's_sign": {"agree": 3, "disagree": 0}, "on_each_pair's_order": {"agree": 3, "disagree": 0}}, "PBE0-D3(BJ) against ωB97M-V": {"on_each_member's_sign": {"agree": 3, "disagree": 0}, "on_each_pair's_order": {"agree": 3, "disagree": 0}, "mean_difference": 0.0333, "mean_absolute_difference_as_percent_of_the_mean_size": 0.3, "mean_absolute_difference_in_changes_between_members_as_percent_of_their_mean_size": 11.4}, "r²SCAN-D4 against ωB97M-V": {"on_each_member's_sign": {"agree": 3, "disagree": 0}, "on_each_pair's_order": {"agree": 3, "disagree": 0}, "mean_difference": 0.0333, "mean_absolute_difference_as_percent_of_the_mean_size": 0.5, "mean_absolute_difference_in_changes_between_members_as_percent_of_their_mean_size": 31.8}, "B2GP-PLYP-D3(BJ) against ωB97M-V": {"on_each_member's_sign": {"agree": 3, "disagree": 0}, "on_each_pair's_order": {"agree": 3, "disagree": 0}, "mean_difference": 0.0367, "mean_absolute_difference_as_percent_of_the_mean_size": 0.4, "mean_absolute_difference_in_changes_between_members_as_percent_of_their_mean_size": 27.3}, "CCSD(T) against ωB97M-V": {"on_each_member's_sign": {"agree": 3, "disagree": 0}, "on_each_pair's_order": {"agree": 3, "disagree": 0}, "mean_difference": 0.137, "mean_absolute_difference_as_percent_of_the_mean_size": 1.4, "mean_absolute_difference_in_changes_between_members_as_percent_of_their_mean_size": 6.8}}}, {"quantity": "the threshold at 0 K of dissociative attachment, with the electron on what remains, in eV", "methods_and_checks": ["A threshold is the least energy that an electron has to bring for the parts at rest, with no barrier or resonance calculated, and a negative one means that the step gives out energy. Single points in PySCF, in a triple-zeta basis with diffuse functions (quadruple zeta for CCSD(T)), on ωB97X-D3(BJ) structures, with a shared spin–orbit shift and, unless the value is vertical, zero-point energy. A member may never have been made. Each ion has the lowest form that any start reached. Other isomers weren't searched for, and may lie lower. Thresholds of attachment aren't checked against measurements."], "members": [{"member": "e⁻ + GeH(vinyl) → Ge(vinyl)⁻ + H (X = H)", "ωB97M-V": 1.96, "PBE0-D3(BJ)": 1.7, "r²SCAN-D4": 1.6, "B2GP-PLYP-D3(BJ)": 1.88, "CCSD(T)": 1.88}, {"member": "e⁻ + GeMe(vinyl) → Ge(vinyl)⁻ + CH3 (X = Me)", "ωB97M-V": 1.8, "PBE0-D3(BJ)": 1.58, "r²SCAN-D4": 1.3, "B2GP-PLYP-D3(BJ)": 1.74, "CCSD(T)": 1.7}, {"member": "e⁻ + Ge(vinyl)2 → Ge(vinyl)⁻ + C2H3 (X = vinyl, vinyl)", "ωB97M-V": 2.25, "PBE0-D3(BJ)": 2.02, "r²SCAN-D4": 1.76, "B2GP-PLYP-D3(BJ)": 2.28, "CCSD(T)": 2.16}], "agreement": {"margin": 0.05, "all methods": {"on_each_member's_sign": {"agree": 3, "disagree": 0}, "on_each_pair's_order": {"agree": 3, "disagree": 0}}, "PBE0-D3(BJ) against ωB97M-V": {"on_each_member's_sign": {"agree": 3, "disagree": 0}, "on_each_pair's_order": {"agree": 3, "disagree": 0}, "mean_difference": -0.237, "mean_absolute_difference_as_percent_of_the_mean_size": 11.8, "mean_absolute_difference_in_changes_between_members_as_percent_of_their_mean_size": 8.9}, "r²SCAN-D4 against ωB97M-V": {"on_each_member's_sign": {"agree": 3, "disagree": 0}, "on_each_pair's_order": {"agree": 3, "disagree": 0}, "mean_difference": -0.45, "mean_absolute_difference_as_percent_of_the_mean_size": 22.5, "mean_absolute_difference_in_changes_between_members_as_percent_of_their_mean_size": 31.1}, "B2GP-PLYP-D3(BJ) against ωB97M-V": {"on_each_member's_sign": {"agree": 3, "disagree": 0}, "on_each_pair's_order": {"agree": 3, "disagree": 0}, "mean_difference": -0.0367, "mean_absolute_difference_as_percent_of_the_mean_size": 2.8, "mean_absolute_difference_in_changes_between_members_as_percent_of_their_mean_size": 24.4}, "CCSD(T) against ωB97M-V": {"on_each_member's_sign": {"agree": 3, "disagree": 0}, "on_each_pair's_order": {"agree": 3, "disagree": 0}, "mean_difference": -0.09, "mean_absolute_difference_as_percent_of_the_mean_size": 4.5, "mean_absolute_difference_in_changes_between_members_as_percent_of_their_mean_size": 4.4}}}]}